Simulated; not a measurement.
{"property": "how strain changes a hop's barrier", "host": "monoclinic HfO2", "formula": "HfO2", "defect": "an interstitial H", "symbol": "H_i", "method": "Plane-wave PAW DFT, in a supercell of 144 sites with one k-point away from Γ, Gaussian smearing of 0.01 eV and no symmetry, at 0 K and without vibrations, dispersion or spin–orbit coupling. The starts are the lowest form and the highest saddle of the lowest path for long-range travel that a search with elastic bands had found in r²SCAN, without strain and with an older build. r²SCAN relaxed the atoms to 0.005 eV/Å without strain, and to 0.01 at each strain of the series. The saddle, to twice those forces, came from a minimum-mode search that tested its curvature and order once but not its ends, and was mostly followed by relaxations across that mode and our own Newton steps along it. HSE06 and PBEsol each moved the atoms again, without strain. Each method has its own lattice and elastic constants, and its cutoff's middle is 570 eV in r²SCAN, 510 eV in HSE06 and 510 eV in PBEsol. Each relaxed cell was searched for lower electronic states. A strained one starts from the unstrained structure and magnetic order, so another form may come lower under strain. Dipoles come from the stress less the perfect supercell's, averaged over the defect's own symmetry. Charged formation energies have Kumagai and Oba's correction, with r²SCAN's static permittivity and its slope in the strain. Their dipoles take the band edge's own slope, in place of the program's estimated offset. A barrier is a plain difference of energies.", "known_error": "This kind missed its check against measurements. The main methods missed five measured migration volumes, all small, by 93% of their mean size on average. Only one was in a host with a gap, germanium, where r²SCAN has the right sign but over twice the size. No saddle's anisotropy was checked. A migration volume can depend on the supercell's size, mostly in oxides and Ge. In r²SCAN a larger supercell changed 13 of 77 migration volumes by over 10% and 0.5 Å³, with a median of 19% among those. Ten of them were among the 32 in oxides, and two among the five in Ge.", "definitions": "Strain and stress are positive in tension. The conventional cell's a lies along x and its b in the plane of x and y, and tensors are listed as xx, yy, zz, yz, xz and xy. The elastic dipole is minus the formation energy's slope in the strain, with the atoms' chemical potentials fixed. The relaxation volume is that energy's slope in the pressure, where 1 Å³ is 6.24 meV/GPa. It's the crystal's change of volume at a fixed number of sites. An atom's listed neighbours are only its nearest, and may leave out bonds that are over about a tenth longer. A charged defect's values depend on where its electrons go, and have the Fermi level tied to the valence band's top unless they name the conduction band. Where a strain splits either edge, dipoles and slopes take its mean. The barrier is the saddle's energy over the lowest form's, which needn't lie beside it, and leaves out the defect's formation. The migration dipole is the saddle's less the mean over the lowest form's orientations, and a positive migration volume means that pressure raises the barrier. Under biaxial strain the crystal is a film on the named plane with a free face, and under uniaxial stress a bar along the named direction with free sides, both by linear elasticity.", "notes": ["Another form lay within 0.15 eV of the lowest, and could fall below it under strain.", "This charge needn't be the stable one at a given Fermi level.", "Without strain, one such path runs only within one plane, or any equivalent one, and the search found none as low that spreads further."], "host_crystal": {"space_group": "P2_1/c", "a_b_c_Å": {"r²SCAN": [5.113, 5.182, 5.295], "HSE06": [5.127, 5.174, 5.302], "PBEsol": [5.096, 5.177, 5.271]}, "β_in_r²SCAN_degrees": 99.5, "volume_per_atom_Å3": {"r²SCAN": 11.53, "HSE06": 11.56, "PBEsol": 11.43}, "bulk_modulus_GPa": {"r²SCAN": 195, "HSE06": 209, "PBEsol": 185}, "elastic_constants_in_r²SCAN_GPa": {"C11": 346, "C12": 180, "C13": 97, "C15": 48, "C22": 431, "C23": 173, "C25": -9, "C33": 280, "C35": 8, "C44": 96, "C46": -11, "C55": 100, "C66": 142}, "band_gap_eV": {"r²SCAN": 4.59, "HSE06": 5.72, "PBEsol": 3.97}, "gap_under_pressure_meV_per_GPa": {"r²SCAN": 5.4, "HSE06": 0.4, "PBEsol": 9.3}}, "lowest_form": {"charge": 1, "net_spin_μB": 0, "structure_in_r²SCAN": {"point_group_within_0.1_Å": "1", "in_words": "One H lies between the sites, with 1 O at 0.98 Å.", "nearest_atoms_Å": ["H 0.00 0.00 0.00", "O -0.37 0.77 0.48"]}, "Bader_charges_and_volumes_in_r²SCAN": "H +0.59 e and 1.7 Å³; the perfect host's Hf +2.73 e and 9.8 Å³; the perfect host's O -1.36 e and 12.4 Å³", "elastic_dipole_eV": {"r²SCAN": [-0.5, 4.1, 0.0, -0.9, 0.7, 2.6], "HSE06": [0.0, 4.1, 1.2, -1.0, 0.5, 2.6], "PBEsol": [-1.0, 3.5, -0.6, -0.8, 0.8, 2.3]}, "relaxation_volume_Å3": {"r²SCAN": -0.1, "HSE06": 0.7, "PBEsol": -0.6}, "relaxation_volume_with_the_Fermi_level_at_the_conduction_band_Å3": {"r²SCAN": 0.8, "HSE06": 0.8, "PBEsol": 0.9}}, "saddle": {"charge": 1, "net_spin_μB": 0, "structure_in_r²SCAN": {"point_group_within_0.1_Å": "1", "in_words": "One H lies between the sites, with 1 O at 0.98 Å.", "nearest_atoms_Å": ["H 0.00 0.00 0.00", "O 0.45 -0.34 0.80"]}, "Bader_charges_and_volumes_in_r²SCAN": "H +0.60 e and 1.3 Å³", "elastic_dipole_eV": {"r²SCAN": [-0.4, 6.1, 2.2, -1.2, -0.2, 5.0], "HSE06": [0.0, 5.9, 3.2, -1.3, -0.3, 5.1], "PBEsol": [-1.0, 5.8, 1.3, -1.1, -0.1, 4.7]}, "relaxation_volume_Å3": {"r²SCAN": 1.2, "HSE06": 1.8, "PBEsol": 0.5}, "relaxation_volume_with_the_Fermi_level_at_the_conduction_band_Å3": {"r²SCAN": 2.0, "HSE06": 1.9, "PBEsol": 2.0}}, "hop": {"largest_moves_between_its_ends": "H by (1.2, -1.8, -0.9) Å", "barrier_eV": {"r²SCAN": 0.53, "HSE06": 0.53, "PBEsol": 0.5}, "migration_dipole_eV": {"r²SCAN": [0.1, 2.0, 2.2, -1.2, -0.9, 5.0], "HSE06": [0.1, 1.8, 2.1, -1.3, -0.8, 5.1], "PBEsol": [-0.1, 2.3, 1.9, -1.1, -0.8, 4.7]}, "migration_volume_Å3": {"r²SCAN": 1.2, "HSE06": 1.1, "PBEsol": 1.2}, "slopes_of_the_barrier": {"meV_per_%_of_biaxial_strain": {"(0 0 1)": {"r²SCAN": -3, "HSE06": -2, "PBEsol": -6}}, "meV_per_%_of_strain_under_uniaxial_stress": {"[1 0 0]": {"r²SCAN": 4, "HSE06": 5, "PBEsol": 7}}}, "classical_rates_with_an_assumed_prefactor_of_1e13_per_s": {"at_400_°C": {"log10_of_hops_per_s": {"r²SCAN": 9.0, "HSE06": 9.1, "PBEsol": 9.2}, "factor_at_1_GPa_of_pressure": {"r²SCAN": 0.87, "HSE06": 0.89, "PBEsol": 0.88}, "range_of_the_methods_in_decades": 0.2}, "at_1000_°C": {"log10_of_hops_per_s": {"r²SCAN": 10.9, "HSE06": 10.9, "PBEsol": 11.0}, "factor_at_1_GPa_of_pressure": {"r²SCAN": 0.93, "HSE06": 0.94, "PBEsol": 0.94}, "range_of_the_methods_in_decades": 0.1}}}, "agreement_of_the_methods": "Each of the defect's volumes and slopes has 3 methods. Of the 5 that aren't close to zero, they differ on the sign of 1 (the volume of the lowest form), and their range is a median 15% of the largest size.", "series_in_r²SCAN": {"hydrostatic_pressure": {"volume_change_%": [-1.5, 0.0, 1.5], "pressure_GPa": [2.81, 0.0, -3.03], "lowest_form": {"mean_distance_from_H_to_its_1_nearest_O_Å": [0.975, 0.977, 0.978]}, "saddle": {"mean_distance_from_H_to_its_1_nearest_O_Å": [0.982, 0.982, 0.982]}, "barrier_eV": [0.551, 0.529, 0.508]}, "biaxial_strain_on_(0 0 1)": {"strain_%": [-2.0, -1.0, 0.0, 1.0, 2.0], "stress_GPa": [-8.93, -4.41, 0.0, 4.25, 8.31], "volume_change_per_unit_strain": 1.05, "lowest_form": {"mean_distance_from_H_to_its_1_nearest_O_Å": [0.979, 0.978, 0.977, 0.976, 0.976]}, "saddle": {"mean_distance_from_H_to_its_1_nearest_O_Å": [0.986, 0.984, 0.982, 0.98, 0.978]}, "barrier_eV": [0.524, 0.53, 0.529, 0.524, 0.516]}, "uniaxial_stress_along_[1 0 0]": {"strain_%": [-1.0, 0.0, 1.0], "stress_GPa": [-2.36, 0.0, 2.48], "volume_change_per_unit_strain": 0.52, "lowest_form": {"mean_distance_from_H_to_its_1_nearest_O_Å": [0.976, 0.977, 0.978]}, "saddle": {"mean_distance_from_H_to_its_1_nearest_O_Å": [0.983, 0.982, 0.981]}, "barrier_eV": [0.524, 0.529, 0.533]}}, "run_times": ["r²SCAN relaxation and search for lower states of the perfect supercell, in the DFT code (144 atoms): 178 s on 16 vCPUs (AMD EPYC).", "r²SCAN relaxation and search for lower states, in the DFT code (145 atoms): 136 s on 16 vCPUs (AMD EPYC).", "r²SCAN relaxations and searches for lower states under strain of the perfect supercell, in the DFT code, 3 runs (144 atoms): 237 to 475 s each on 16 vCPUs (AMD EPYC).", "r²SCAN relaxations and searches for lower states under strain, in the DFT code (145 atoms): 1,276 s on 16 vCPUs (AMD EPYC).", "r²SCAN saddle search and search for lower states, in the DFT code (145 atoms): 436 s on 16 vCPUs (AMD EPYC).", "r²SCAN saddle searches and searches for lower states under strain, in the DFT code (145 atoms): 1,056 s on 16 vCPUs (AMD EPYC).", "HSE06 relaxation and search for lower states of the perfect supercell, in the DFT code (144 atoms): 42 s on one H200.", "HSE06 relaxation and search for lower states, in the DFT code (145 atoms): 52 s on one H200.", "HSE06 saddle search and search for lower states, in the DFT code (145 atoms): 52 s on one H200.", "PBEsol relaxation and search for lower states of the perfect supercell, in the DFT code (144 atoms): 105 s on 8 vCPUs (AMD EPYC).", "PBEsol relaxation and search for lower states, in the DFT code (145 atoms): 106 s on 8 vCPUs (AMD EPYC).", "PBEsol saddle search and search for lower states, in the DFT code (145 atoms): 109 s on 8 vCPUs (AMD EPYC)."]}